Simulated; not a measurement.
{"formula": "TlPbScCl6", "space_group": "P-31c", "property": "refractive index and optical absorption", "method": {"name": "r²SCAN with spin–orbit coupling, by independent particles, with the shift that would give HSE06's gap without the coupling, and without excitons, local fields or phonons", "program": "dft", "known_error": "In our tests it missed 15 measured gaps of compounds of Tl, Pb or Bi by 0.4 eV on average, mostly too low, and eight refractive indices were 4% too high."}, "notes": ["Each transition is smeared by 0.1 eV, which limits how well an onset is placed.", "In our tests on five halides of Tl or Pb, HSE06's gap with the coupling was 0.4 to 1.0 eV narrower than the measured one.", "The remaining notes are on the crystal's structure and ground state.", "The gap of a halide in r²SCAN+rVV10 is typically 25 to 35% too narrow, by our tests.", "With spin–orbit coupling a gap in r²SCAN+rVV10 is usually too narrow, so it needn't be nearer the real one than the gap without."], "structure": {"cell": {"a": 7.132, "c": 12.541}, "sites": [["Tl", "2b", 0, 0, 0], ["Pb", "2c", "1/3", "2/3", 0.25], ["Sc", "2d", "2/3", "1/3", 0.25], ["Cl", "12i", 0.0405, 0.392, 0.6337]], "relaxed_in": "r²SCAN+rVV10", "starting_structure": "a calculated one from the Alexandria database"}, "values": {"refractive_index_at_long_wavelengths": 1.91, "electronic_permittivity": 3.64, "refractive_index_at_589_nm": 1.97, "refractive_index_at_589_nm_by_polarisation": {"across c": 1.99, "along c": 1.91}, "birefringence_at_long_wavelengths": 0.069, "birefringence_at_589_nm": 0.081, "abbe_number": 21, "onset_of_direct_absorption_at_1_per_μm_eV": 4.38, "onset_above_band_gap_eV": 0.05, "onset_of_direct_absorption_at_10_per_μm_eV": 4.58, "direct_absorption_at_589_nm_per_μm": 0, "efficiency_of_an_ideal_solar_cell_0.5_μm_thick_by_direct_absorption_percent": 0.0}, "ground_state": {"method": "r²SCAN+rVV10", "program": "dft", "energy_above_hull_meV_per_atom": 44, "magnetic_order": "none"}, "notes_on_the_results": {"notes": ["Every transition is moved up by 0.90 eV, which without the coupling would make the least direct gap 4.55 eV, as in HSE06. The coupling narrows r²SCAN's least direct gap by 0.17 eV, to 3.48 eV, which the shift makes 4.38 eV. It narrows r²SCAN's band gap by 0.15 eV, and the same change turns the 4.48 eV in HSE06 into 4.34 eV.", "The polarisations' onsets lie close together: their spread, from where one reaches 1 per μm to where all do, is 0.02 eV.", "Up to 11 eV, the mean ε₂, smoothed by 0.1 eV, has peaks of 4.3 at 4.9 eV, 4.5 at 6.2 eV, 4.7 at 7.0 eV and 5.0 at 7.9 eV.", "Without the coupling, by the same functional and shift, absorption would reach 1 per μm at 4.55 eV, which is 0.07 eV above its band gap of 4.48 eV; the spread between polarisations would be 0.14 eV; the index at 589 nm would be 1.94; the Abbe number would be 23.3; a film's efficiency would be 0.0%.", "HSE06's own gap with the coupling is 4.13 eV, where this spectrum takes 4.34."]}, "run_times": {"this_property": ["r²SCAN single point, 2 runs (18 atoms): 12 s (32 k-points) and 13 s (75 k-points) on 4 vCPUs (Intel Xeon).", "r²SCAN single point with band energies, 2 runs (18 atoms, 32 k-points): 5 s (bands at 21 k-points) and 14 s (bands at 25 k-points) on 16 vCPUs (Intel Xeon).", "HSE06 single point with band energies (18 atoms, 12 k-points, bands at 4 k-points): 74 s on 16 vCPUs (Intel Xeon).", "r²SCAN+SOC single point with band energies (18 atoms, 32 k-points, with a search for the band edges over many further k-points): 31 s on 16 vCPUs (Intel Xeon).", "r²SCAN+SOC single point with independent-particle optics (18 atoms, 48 k-points, 1,296-point k-mesh for the optics, 374 bands): 16 min on 16 vCPUs (Intel Xeon).", "r²SCAN single point with independent-particle optics (18 atoms, 48 k-points, 1,296-point k-mesh for the optics, 187 bands): 35 s on 16 vCPUs (AMD EPYC).", "r²SCAN single point with independent-particle optics (18 atoms, 48 k-points, 187 bands, k·p interpolation between the k-points): 81 s on 4 vCPUs (Intel Xeon).", "Together these used 5.0 vCPU-hours."]}}